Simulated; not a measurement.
{"formula": "Sn3TeSe8", "space_group": "R-3m", "property": "point defect", "of": {"defect": "Tb on Te's site"}, "method": {"name": "HSE06 supercell at one k-point, with the atoms held where r²SCAN+rVV10 left them after a search in PBEsol, and corrected for its size, with the 4f electrons of Tb held in the core, as many as Tb³⁺ has", "program": "VASP 6.6.1, with our DFT code for the band gap and the permittivities, and pydefect 0.10.1 for the correction", "known_error": "This sort of defect wasn't checked systematically, but donors' levels deeper than 0.1 eV were 0.3 eV from measured ones on average, and anion vacancies' 0.5 eV; any level at which the 4f shell of Tb gains or loses an electron is missing, and so is any charge that needs one; those tests had no host whose gap r²SCAN closes."}, "notes": ["Charges from +1 to −1 were calculated, in a supercell of 48 atoms whose images lie 10.9 Å apart. There, at one mean-value k-point, away from Γ, VASP relaxed nine defect structures with PBEsol, and then, with r²SCAN+rVV10, the best at each charge that the defect held. A relaxation stops, often at its first step in the second functional, once it is predicted to gain under 4 meV more in the first or 8 meV in the second, and that gain is counted. One that runs out of steps may have up to 50 meV left. The size correction (after Kumagai and Oba) uses a static permittivity of 7 to 35 by axis, from our DFT code's perturbation theory with r²SCAN. That functional gives this crystal next to no gap, so the permittivity is a rough one, from a coarse k-mesh that avoids the points of high symmetry.", "This Tb has no valence electron left to give once the defect's charge is −1, so at +1 the further holes are on the host's atoms. Only the nearest neighbours are listed, so longer bonds may be left out."], "caution": "Some of these results are doubtful; see the notes after them.", "values": {"host_band_gap_eV": 0.3}, "structure": {"cell": {"a": 7.705, "c": 18.905}, "sites": [["Sn", "9d", 0.5, 0, 0.5], ["Te", "3b", 0, 0, 0.5], ["Se", "6c", 0, 0, 0.2492], ["Se", "18h", 0.1618, 0.8382, 0.0815]], "relaxed_in": "r²SCAN+rVV10", "starting_structure": "a calculated one from the Alexandria database"}, "ground_state": {"method": "r²SCAN+rVV10", "program": "our DFT code", "energy_above_hull_meV_per_atom": 14, "magnetic_order": "none"}, "notes_on_the_results": {"notes": ["VASP then ran HSE06 on three of the defect's structures and on the perfect cell, with the atoms held. Those are the states that were stable in r²SCAN or might become so, and the hybrid hasn't tested any other charge. The valence-band top is the perfect cell's highest level, moved by r²SCAN's step from its k-point to the true top, and the gap of 0.3 eV is HSE06's by our DFT code. Spin–orbit coupling is left out, and may narrow that gap by up to a few tenths of an eV.", "As the Fermi level rises through the gap, the defect's charge seems to go from +1 to −1. (+1/−1) isn't settled: at a charge of 0, not every starting structure settled in the search for a distortion that traps its hole. Whatever that state's energy, the charges +1 and −1 cross 0.03 eV above the valence-band top and 0.28 eV below the conduction-band bottom, so the acceptor level is at least that deep. The charge of +1 may not be stable at all, since the state at a charge of 0 may lie lower.", "Counting from the valence-band top, the study from r²SCAN+rVV10's energies, in the same gap, has (0/−1) not settled.", "At a charge of −1, it has 6 Se at 2.85 Å, where Te had 6 Se at 2.80 Å. At a charge of +1, it has 6 Se at 2.76 to 2.98 Å, where Te had 6 Se at 2.80 Å, and lies 0.8 Å off the site, and 2 Se atoms have moved 0.8 Å off their sites, and two Se have formed a bond of 2.38 Å.", "In HSE06 some of the charge is in a band at a charge of 0, so that state is left out.", "The 4f electrons of Tb are held in the core, so any band edge, level or trapping that they would bring is left out. Not every starting structure settled in the search for a distortion that traps a hole at a charge of −1, so a lower state at a charge of 0 may have been missed.", "These further numbers aren't settled. A state at a charge of 0 isn't counted, since some of the charge is in a band. If it is counted, then by HSE06's own states, at +1, 0 and −1, (0/−1) lies 0.10 eV above the valence-band top. The energy of so spread a hole depends on the cell. At its one k-point, the perfect crystal's highest filled level lies 0.23 eV below the valence-band top, and the hole gains up to 0.10 eV by exchange with itself.", "In r²SCAN+rVV10 the crystal's bands meet or nearly do, so its step to the valence-band top is rough.", "The remaining notes are on the crystal's structure and ground state.", "The crystal's relaxation began in space group C2/m with 12 atoms in the primitive cell, and ended within 0.03 Å of the higher symmetry of space group R-3m.", "The ground state's bands, in r²SCAN+rVV10, touch or overlap only slightly, and that functional can close a real gap."]}, "run_times": {"this_property": ["Our DFT code, r²SCAN single point, 2 runs (12 atoms): 13 s (3×3×3 k-mesh) and 33 s (5×5×5 k-mesh) on 4 vCPUs (Intel Xeon).", "Our DFT code, r²SCAN single point (12 atoms, 300 k-points): 24 s on 16 vCPUs (Intel Xeon).", "Our DFT code, r²SCAN single point with band energies, 3 runs (12 atoms, 5×5×5 k-mesh): from 11 s (bands at 30 k-points) to 26 s (bands at 240 k-points) on 16 vCPUs (Intel Xeon), summing to 50 s.", "Our DFT code, r²SCAN single point with band energies (12 atoms, 4×4×4 k-mesh, bands at 4 k-points): 20 s on 4 vCPUs (Intel Xeon).", "Our DFT code, HSE06 single point with band energies (12 atoms, 48 k-points, bands at 2 k-points): 3.5 min on 16 vCPUs (Intel Xeon).", "Our DFT code, r²SCAN DFPT permittivity and Born charges with their ground state (12 atoms, 3×3×3 k-mesh): 4.4 min on 16 vCPUs (Intel Xeon).", "Our DFT code, r²SCAN DFPT Γ-point phonons with their ground state (12 atoms, 3×3×3 k-mesh): 14 min on 16 vCPUs (Intel Xeon).", "pydefect, finite-size charge corrections, 10 runs: 2 to 4 s each on 4 vCPUs, summing to 26 s.", "Its runs, timed or not, include those on the perfect crystal, and the semilocal search for the defect's structures."]}}